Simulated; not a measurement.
{"formula": "MgHfNiCu", "space_group": "F-43m", "property": "Bader charges", "method": {"name": "r²SCAN, with Bader's analysis of the density", "program": "our DFT code", "known_error": "In our tests on over 100 crystals, our DFT code's and VASP's mean charges of an element differed by 0.01 e in the median, and by about 0.3 e at most, in perchlorates, where our DFT code's match a calculation with all the electrons."}, "notes": ["A Bader charge is not an oxidation state: in a salt it's usually smaller, and in an alloy it also counts how the atoms share the space.", "Our own script averages the atoms' charges, and gives any maximum of the density on a bond between two like atoms of a non-metal or metalloid to those atoms.", "Electrons between the atoms, as in an electride, count as an atom's unless the density has a maximum there.", "The values leave out spin–orbit coupling."], "structure": {"cell": {"a": 6.236}, "sites": [["Mg", "4a", 0, 0, 0], ["Hf", "4b", 0.5, 0.5, 0.5], ["Ni", "4c", 0.25, 0.25, 0.25], ["Cu", "4d", 0.75, 0.75, 0.75]], "relaxed_in": "r²SCAN", "starting_structure": "a calculated one from the Alexandria database"}, "values": {"mean_charges_e": {"Mg": 1.57, "Hf": 1.38, "Ni": -1.6, "Cu": -1.35}, "mean_basin_volumes_Å3": {"Mg": 5.4, "Hf": 15.0, "Ni": 20.7, "Cu": 19.6}}, "ground_state": {"method": "r²SCAN", "program": "our DFT code", "energy_above_hull_meV_per_atom": 87, "magnetic_order": "none"}, "run_times": {"this_property": ["Our DFT code, r²SCAN single point with Bader charges (4 atoms, 15×15×15 k-mesh): 14 s on 4 vCPUs (AMD EPYC)."]}}